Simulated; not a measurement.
{"material": "amorphous Si₄₇Al₃₂B₂₁ oxynitride with 5% N", "family": "silicate glasses and oxynitrides", "design": {"base": "Si", "second": "B", "second_percent": 21, "third": "Al", "third_percent": 32, "fourth": null, "fourth_percent": 0, "nitrogen": 5}, "nominal_atomic_percent": {"Al": 11.88, "B": 7.8, "N": 3.14, "O": 59.72, "Si": 17.45}, "method": "One cell of this glass, which learned potentials quenched from the melt and DFT then relaxed. One cell's values scatter about the glass's. Springs kept the hot anions from pairing. So fast a quench leaves more disorder than a real glass has, and the composition may really crystallise or unmix. VASP then calculated the cells in r²SCAN+rVV10 at one k-point, without spin. A cell counts as relaxed if no force is over 0.15 eV/Å. A learned potential proposes how the ions follow a strain or a field, and directions in which it slides are pinned. That can leave one cell's modulus a fifth too high. The moduli are Voigt's averages, an upper bound. Neighbours are counted within 1.32 times the cation's usual distance to its three nearest anions, and their means are over the cations. The mean bond length averages each kind of bond's median. The formation energy is from the elements' crystals and molecules, whose runs had their own cutoff and k-meshes, with no correction. The electrons' responses are plain r²SCAN's. The spectrum is of independent electrons on a finer mesh, with the empty bands raised by HSE06's shift. Tauc's line is fitted where α is 30,000 to 200,000 per cm, and no gap is given where it ends well below the cells' lowest transitions. The index is at 633 nm, from ε∞ in a finite field, with that spectrum's dispersion.", "check_against_measurements": {"summary": "Against measurements on dense films and bulk glasses of oxides and oxynitrides, this method's mean error, and its root-mean-square error in a change, were: density 1% low and 5% (45 cases); Young's modulus 18% low and 21% (29 cases); index 1% high and 3% (34 cases); dielectric constant κ 3% low and 37% (76 cases); Tauc gap 13% low and 23% (31 cases, and 1 with no value). Over amorphous materials of all sorts, they were 1% high and 2% for 50 bond lengths, and 1% high and 13% for 53 coordination numbers. No formation energy or thermal conductivity was compared.", "properties": {"density": {"bar": "met", "least_change_taken_as_resolved": "12%"}, "Young's modulus": {"bar": "missed, with an error in a change of 21% (23% among films), against a bar of 11% and 64% for predicting no change", "least_change_taken_as_resolved": "26%"}, "refractive index": {"bar": "missed, with an error in a change of 4.1% among films, against a bar of 3.5% and 19% for predicting no change", "least_change_taken_as_resolved": "7%"}, "dielectric constant κ": {"bar": "missed, with an error in a change of 37% (45% among films), against a bar of 15% and 90% for predicting no change", "least_change_taken_as_resolved": "57%"}, "Tauc gap": {"bar": "missed, with an error in a change of 23%, against a bar of 9% and 39% for predicting no change", "least_change_taken_as_resolved": "26%"}, "mean bond length": {"bar": "missed, with an error in a change of 2.7% among films, against a bar of 2% and 22% for predicting no change", "least_change_taken_as_resolved": "4%"}, "mean coordination number": {"bar": "missed, with an error in a change of 13% (15% among films), against a bar of 10% and 69% for predicting no change", "least_change_taken_as_resolved": "17%"}}}, "atoms_in_the_cell": {"Al": 11, "B": 8, "N": 3, "O": 58, "Si": 17}, "density_g_per_cm3": 2.447, "youngs_modulus_gpa": 73.968, "mean_coordination": 3.833, "mean_bond_length_angstrom": 1.638, "formation_energy_ev_per_atom": -2.807, "static_dielectric_constant": 4.891, "refractive_index": 1.551, "tauc_gap_ev": 6.657, "bulk_modulus_gpa": 51.532, "shear_modulus_gpa": 29.334, "electronic_dielectric_constant": 2.377, "hse06_gap_between_levels_at_gamma_ev": 5.729, "failures": [], "structure_from_the_learned_potential": {"cubic_cell_side_angstrom": 10.772, "positions_angstrom": {"Al": [[10.399, 1.439, 4.001], [6.98, 0.899, 9.12], [2.024, 1.155, 5.835], [1.305, 9.22, 1.587], [5.473, 8.02, 5.404], [9.718, 4.653, 7.394], [1.517, 6.512, 7.823], [10.569, 9.835, 6.026], [6.888, 3.557, 8.647], [7.078, 6.217, 7.777], [9.483, 7.608, 8.119]], "B": [[8.249, 6.824, 10.586], [2.006, 8.655, 9.717], [4.362, 1.969, 8.936], [8.392, 10.77, 4.72], [5.168, 6.098, 0.401], [9.582, 2.108, 8.56], [2.488, 0.367, 8.647], [6.504, 8.176, 0.713]], "N": [[10.401, 9.14, 7.715], [7.93, 7.956, 0.636], [8.646, 9.546, 5.576]], "O": [[10.198, 0.926, 8.929], [9.688, 4.956, 5.706], [5.974, 9.245, 1.341], [8.26, 7.243, 6.814], [4.769, 2.509, 4.086], [5.833, 5.436, 1.385], [10.355, 3.852, 0.832], [0.285, 0.699, 5.543], [6.64, 3.807, 10.297], [7.997, 4.689, 7.788], [1.973, 0.83, 7.545], [6.999, 7.549, 4.569], [4.577, 4.406, 5.915], [8.756, 5.686, 0.298], [7.808, 3.693, 1.777], [1.459, 6.763, 3.564], [10.542, 6.138, 8.163], [2.591, 2.758, 5.58], [2.156, 7.858, 8.66], [8.333, 10.434, 1.386], [1.642, 10.122, 9.318], [9.17, 0.252, 3.698], [1.753, 5.112, 1.655], [3.707, 0.768, 9.155], [9.448, 2.845, 4.191], [9.889, 7.396, 4.767], [1.969, 8.344, 0.209], [4.113, 5.516, 10.499], [10.401, 8.7, 1.877], [7.483, 10.436, 8.053], [1.4, 6.486, 6.122], [1.15, 8.875, 5.147], [6.106, 0.725, 2.592], [2.405, 9.249, 2.903], [1.096, 1.649, 3.148], [3.857, 8.183, 4.833], [9.441, 5.237, 2.974], [8.183, 2.189, 8.767], [1.676, 4.626, 9.929], [3.155, 5.451, 7.992], [8.088, 6.997, 9.182], [5.705, 4.961, 8.249], [5.468, 6.773, 6.771], [1.24, 0.104, 1.048], [5.216, 2.923, 1.546], [3.725, 3.152, 9.163], [10.263, 3.134, 8.044], [3.293, 4.686, 3.744], [7.456, 0.743, 5.434], [0.8, 4.311, 4.038], [3.019, 10.72, 5.1], [5.909, 9.45, 6.25], [6.46, 0.64, 10.703], [5.685, 2.025, 8.49], [3.489, 1.108, 2.191], [1.903, 2.607, 0.777], [5.6, 7.337, 0.041], [9.895, 9.38, 10.227]], "Si": [[4.871, 1.787, 2.639], [9.095, 4.634, 1.517], [9.187, 9.136, 0.949], [2.766, 9.306, 4.431], [1.178, 4.019, 0.625], [7.242, 10.253, 6.492], [3.74, 3.528, 4.803], [6.368, 3.914, 1.067], [6.728, 10.694, 1.333], [8.409, 7.848, 5.256], [3.24, 4.633, 9.51], [10.656, 10.165, 9.027], [1.853, 5.217, 3.255], [1.915, 1.32, 1.808], [4.622, 5.402, 7.13], [0.741, 7.27, 4.906], [9.966, 4.334, 4.266]]}}, "structure_relaxed_by_dft": {"cubic_cell_side_angstrom": 10.75, "positions_angstrom": {"Al": [[10.383, 1.438, 3.977], [6.963, 0.9, 9.104], [2.005, 1.164, 5.847], [1.302, 9.2, 1.591], [5.464, 8.0, 5.378], [9.708, 4.641, 7.387], [1.521, 6.492, 7.808], [10.543, 9.814, 6.002], [6.882, 3.556, 8.638], [7.068, 6.208, 7.766], [9.461, 7.601, 8.118]], "B": [[8.227, 6.81, 10.572], [2.02, 8.617, 9.712], [4.357, 1.965, 8.916], [8.378, 0.012, 4.687], [5.149, 6.097, 0.398], [9.573, 2.099, 8.565], [2.479, 0.365, 8.644], [6.483, 8.165, 0.72]], "N": [[10.388, 9.121, 7.682], [7.906, 7.939, 0.647], [8.625, 9.529, 5.556]], "O": [[10.175, 0.909, 8.944], [9.652, 4.934, 5.699], [5.962, 9.229, 1.376], [8.243, 7.237, 6.803], [4.752, 2.479, 4.105], [5.822, 5.443, 1.388], [10.332, 3.82, 0.829], [0.274, 0.702, 5.524], [6.603, 3.8, 10.282], [7.994, 4.682, 7.79], [1.945, 0.844, 7.553], [6.988, 7.532, 4.541], [4.576, 4.39, 5.91], [8.756, 5.675, 0.293], [7.788, 3.68, 1.773], [1.47, 6.757, 3.547], [10.526, 6.128, 8.147], [2.564, 2.768, 5.585], [2.181, 7.822, 8.653], [8.319, 10.426, 1.347], [1.646, 10.084, 9.301], [9.159, 0.25, 3.663], [1.742, 5.091, 1.646], [3.706, 0.759, 9.14], [9.422, 2.838, 4.151], [9.879, 7.38, 4.76], [1.972, 8.315, 0.228], [4.096, 5.502, 10.483], [10.381, 8.69, 1.889], [7.466, 10.424, 8.026], [1.415, 6.47, 6.107], [1.154, 8.861, 5.136], [6.111, 0.739, 2.597], [2.401, 9.258, 2.902], [1.093, 1.657, 3.119], [3.842, 8.167, 4.827], [9.422, 5.238, 2.961], [8.172, 2.186, 8.769], [1.661, 4.62, 9.895], [3.151, 5.439, 7.969], [8.058, 6.988, 9.169], [5.699, 4.958, 8.234], [5.464, 6.768, 6.75], [1.238, 0.096, 1.027], [5.187, 2.936, 1.568], [3.716, 3.146, 9.135], [10.256, 3.123, 8.04], [3.29, 4.663, 3.732], [7.449, 0.761, 5.413], [0.795, 4.315, 4.041], [3.007, 10.712, 5.114], [5.891, 9.442, 6.206], [6.413, 0.636, 10.678], [5.679, 2.026, 8.46], [3.488, 1.097, 2.181], [1.912, 2.595, 0.751], [5.578, 7.337, 0.035], [9.886, 9.306, 10.194]], "Si": [[4.862, 1.782, 2.646], [9.077, 4.617, 1.506], [9.168, 9.11, 0.946], [2.758, 9.3, 4.434], [1.173, 4.003, 0.608], [7.223, 10.242, 6.463], [3.729, 3.517, 4.808], [6.344, 3.916, 1.075], [6.71, 10.68, 1.33], [8.394, 7.828, 5.243], [3.23, 4.624, 9.486], [10.64, 10.125, 9.004], [1.852, 5.205, 3.243], [1.918, 1.313, 1.787], [4.617, 5.399, 7.115], [0.751, 7.256, 4.892], [9.937, 4.329, 4.253]]}}, "run_times": ["melt and quench on the learned potential PET-MAD-S 1.6 (with VASP's single points, to correct its pressure), 6 runs (97 atoms): 5,519 to 5,736 s each on 4 vCPUs (AMD EPYC).", "r²SCAN+rVV10 relaxation in VASP, 6 runs (97 atoms): 286 to 665 s each on 16 vCPUs (AMD EPYC).", "r²SCAN response to a field in VASP, 4 runs (97 atoms): 571 to 1,305 s each on 16 vCPUs (AMD EPYC, Intel Xeon).", "r²SCAN+rVV10 force constants in VASP, 4 runs (97 atoms): 421 to 651 s each on 16 vCPUs (AMD EPYC).", "r²SCAN+rVV10 elastic constants in VASP, 6 runs (97 atoms): 509 to 1,043 s each on 16 vCPUs (AMD EPYC, Intel Xeon).", "HSE06 levels in VASP, 4 runs (97 atoms): 63 to 171 s each on 16 vCPUs (AMD EPYC, Intel Xeon).", "r²SCAN optical spectrum in VASP, 4 runs (97 atoms): 450 to 712 s each on 16 vCPUs (AMD EPYC).", "r²SCAN response to a field in VASP (again, by damped steps, as the Born charges had missed their sum rule), 2 runs (97 atoms): 2,014 to 2,084 s each on 16 vCPUs (AMD EPYC)."]}